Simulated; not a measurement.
{"material": "amorphous SiO₂/largely crystalline HfO₂ with an oxide layer of 75% Sr and 25% Mg", "family": "dipole layers between amorphous silica and largely crystalline hafnia", "design": {"dopant": "Mg", "codopant": "Sr", "share": 75}, "added_cations_1e14_per_cm2": {"Mg": 1.81, "Sr": 5.44}, "method": "Learned potentials made this structure. NEP89 quenched the two films, and PET-MAD relaxed them, and then, with every mass set to 25 u, melted the middle of the stack at 5000 K, held it at 3200 K for 4.5 ps, cooled it to 1400 K in 9 ps and then to 100 K, and relaxed it. r²SCAN at 500 eV (PAW, Γ point, dipole correction) then relaxed it for up to 12 steps, towards 0.12 eV/Å. Atoms tagged 0 stayed where the potentials put them, and those tagged 2 moved as one body. The undoped stacks' and crystalline oxides' values were calculated beforehand in the DFT code, with the same PAW files. A threshold shift is the vacuum step of a blank, which is the same stack with a layer of HfO₂, less this stack's.", "check_against_measurements": "This method missed its check: for six elements, differences between mean shifts were 0.32 V off, where 0.25 was allowed and predicting no change gives 0.44. That supports a large change's direction, and not its size. The other quantities are unchecked. Measured with Sr alone, in other stacks: the most negative of five caps of unknown dose (Kirsch et al., Applied Physics Letters, 2008), whose shifts were 0.25 to 0.6 V in size (Sivasubramani et al., VLSI Symposium 2007).", "limits": "There is no silicon channel, gate metal or fixed charge, and the layer was put at the interface by hand. The potentials have no explicit long-range electrostatics. PET-MAD's energies favour large dipoles more than r²SCAN's do, so it probably exaggerates differences between layers. The slab's free faces can set its gap. The melt's height is fixed by an assumed volume for each oxide, which the added thickness mostly repeats.", "note": "This is one small glass. Its step scatters from glass to glass by 0.6 to 1.2 V, depending on the layer, so only the mean of many is a prediction. A state's shares are as the DFT code divides it among the atoms, and another division would give other shares.", "zero_of_the_shifts": "The blank only adds HfO₂ to HfO₂, which should shift nothing, yet its vacuum step lies 0.26 ± 0.05 V from that of the stack with no layer, for an unknown cause. So the zero of these shifts is unsure by about that much, and those from the blank were mostly more negative than the measured ones.", "threshold_shift_of_all_cells_V": {"mean": -1.016, "standard_error": 0.078, "cells": 127, "mean_from_the_stack_with_no_layer": -0.744}, "r2SCAN": {"vacuum_step_hafnia_less_silica_eV": -0.417, "slab_gap_eV": 4.464, "highest_filled_state_shares": {"O": 0.95, "Si": 0.0, "Hf": 0.05, "Sr": 0.0, "Mg": 0.0}, "lowest_empty_state_shares": {"O": 0.63, "Si": 0.09, "Hf": 0.13, "Sr": 0.11, "Mg": 0.04}, "threshold_shift_V": -0.949, "largest_force_left_eV_per_angstrom": 0.061, "dopants": {"Mg": {"effective_coordination_number": 3.79, "oxygen_bond_angstrom": 1.999, "share_of_its_oxygens_on_Si": 0.38, "share_of_its_oxygens_on_Hf": 0.62}, "Sr": {"effective_coordination_number": 5.72, "oxygen_bond_angstrom": 2.568, "share_of_its_oxygens_on_Si": 0.46, "share_of_its_oxygens_on_Hf": 0.64}}, "Si_O_Si_bridges": 43, "oxygens_on_one_Si": 10, "O_O_bonds": 0}, "structure_from_the_learned_potentials": {"cell_angstrom": [10.5, 10.5, 29.0], "elements": "O O O O O Si Si O Si Si Si Si O O O O O O Si O O O Si O Si Si O Si Si O O O O O O Si O O O O Si O O O O Si Si Si O O O Si Si Si O O O O O O O Si O O O Si O O Si Si O O Hf O O O Hf Hf O O O O Hf O O Hf O O Hf O Hf O O O Hf O O O O O Hf Hf O O O O O O O Hf O O O O O O O Hf Hf Hf Hf O O O O O Hf O O Hf Hf O O Hf Hf O O Hf Hf O Hf Hf O O Sr O Sr Sr Sr O O Mg Sr Mg O Sr O O O O", "tags": "0001110111010010110000111011001110100011000101001010110000100111100011111221121121211121112222111222211222222112111211222111222222121121121112211111111111111111", "positions_angstrom": [[0.65, 7.372, 8.713], [7.923, 1.244, 8.942], [8.606, 9.774, 5.929], [0.056, 2.655, 13.948], [2.752, 9.388, 10.849], [7.757, 6.724, 10.114], [7.054, 9.508, 6.371], [6.501, 7.256, 10.989], [7.958, 2.827, 9.321], [5.326, 6.63, 11.969], [3.577, 5.791, 7.304], [2.687, 8.046, 11.796], [9.646, 9.429, 8.236], [1.666, 3.479, 5.377], [8.965, 7.805, 10.261], [0.365, 2.667, 7.475], [8.238, 3.726, 13.059], [2.244, 6.687, 11.002], [6.63, 6.561, 7.107], [2.725, 1.775, 6.998], [2.504, 6.864, 6.705], [7.392, 6.573, 8.551], [2.736, 2.674, 11.615], [1.854, 1.315, 11.344], [6.727, 0.406, 13.593], [6.426, 0.661, 8.679], [5.554, 0.598, 10.026], [9.003, 4.139, 11.71], [10.016, 9.482, 6.668], [9.395, 3.806, 5.604], [9.091, 3.116, 10.432], [8.303, 5.48, 11.01], [4.237, 7.837, 12.277], [0.58, 0.2, 6.485], [6.647, 1.344, 12.261], [1.262, 1.297, 7.488], [8.175, 3.65, 7.917], [7.003, 2.709, 5.678], [6.521, 3.03, 10.15], [4.529, 5.529, 11.036], [0.353, 3.848, 6.328], [1.536, 0.612, 8.917], [5.041, 6.431, 7.395], [4.31, 2.336, 11.574], [3.737, 4.37, 6.558], [1.68, 8.154, 14.78], [5.783, 1.675, 5.987], [3.136, 2.977, 5.993], [7.071, 9.348, 13.373], [4.432, 2.27, 5.26], [2.313, 3.246, 13.072], [7.929, 3.869, 6.33], [3.036, 5.405, 10.35], [1.63, 10.495, 10.41], [6.676, 9.743, 7.944], [6.801, 7.912, 6.202], [5.627, 1.62, 7.621], [6.175, 0.134, 5.545], [1.766, 8.245, 13.112], [0.434, 5.36, 6.945], [0.163, 8.031, 6.252], [10.179, 8.503, 9.437], [0.311, 9.522, 10.544], [5.967, 6.296, 13.401], [0.101, 7.819, 15.185], [0.928, 6.899, 7.158], [2.892, 5.455, 8.735], [7.207, 5.324, 6.22], [5.753, 1.868, 11.044], [0.834, 3.97, 13.417], [0.044, 4.539, 12.089], [2.079, 9.58, 15.431], [8.783, 2.857, 14.955], [1.564, 0.238, 21.727], [10.308, 8.343, 23.737], [3.371, 4.304, 19.646], [6.898, 8.014, 18.026], [3.311, 1.654, 22.211], [1.112, 6.148, 17.571], [10.373, 1.291, 20.068], [6.812, 0.284, 23.682], [5.075, 1.412, 17.973], [10.309, 6.903, 22.214], [5.219, 6.737, 17.795], [2.886, 3.518, 16.491], [8.398, 5.373, 19.673], [5.059, 8.017, 21.924], [0.318, 9.33, 19.432], [1.77, 0.119, 19.653], [6.211, 9.441, 16.785], [5.06, 9.49, 23.312], [8.571, 5.489, 21.728], [3.31, 0.285, 23.684], [8.557, 8.015, 21.926], [10.282, 2.274, 18.257], [3.4, 1.523, 20.106], [5.353, 0.516, 14.478], [6.806, 8.343, 23.74], [5.06, 2.768, 21.92], [6.812, 5.533, 23.683], [5.06, 4.24, 23.311], [3.331, 2.843, 18.294], [6.774, 9.419, 19.537], [10.313, 5.534, 23.687], [3.31, 5.535, 23.685], [3.311, 8.345, 23.738], [8.571, 0.237, 21.728], [1.562, 5.487, 21.728], [10.312, 0.283, 23.685], [9.53, 6.454, 16.446], [7.113, 2.727, 16.405], [8.561, 2.766, 21.925], [6.71, 4.241, 19.921], [8.812, 8.642, 18.061], [5.23, 3.983, 17.997], [1.56, 8.015, 21.927], [6.821, 6.769, 20.036], [1.564, 5.468, 19.53], [3.309, 6.905, 22.213], [6.808, 6.904, 22.214], [1.561, 9.49, 23.313], [1.146, 3.648, 18.811], [8.922, 4.799, 15.62], [1.75, 1.255, 17.968], [5.065, 0.241, 21.727], [10.312, 3.093, 23.735], [8.561, 9.489, 23.313], [6.809, 3.094, 23.736], [1.563, 2.766, 21.923], [1.563, 4.239, 23.312], [8.908, 10.052, 19.58], [3.313, 3.094, 23.737], [3.472, 9.577, 19.274], [5.053, 5.481, 19.486], [6.81, 1.656, 22.212], [10.25, 6.252, 20.07], [8.064, 6.124, 17.849], [8.564, 4.239, 23.312], [5.144, 0.162, 19.623], [6.654, 1.534, 20.115], [6.868, 2.755, 18.514], [10.312, 1.652, 22.211], [5.062, 5.49, 21.726], [3.222, 6.721, 19.95], [6.339, 5.138, 15.985], [2.809, 7.096, 15.358], [8.308, 7.332, 13.245], [9.04, 9.893, 16.033], [1.894, 1.541, 15.319], [7.948, 7.418, 15.672], [2.454, 3.915, 10.617], [2.126, 5.268, 15.999], [2.938, 7.954, 17.697], [6.032, 0.908, 16.271], [8.815, 3.615, 18.673], [5.093, 8.542, 14.686], [10.058, 1.917, 16.295], [8.542, 0.927, 18.219], [7.929, 1.02, 14.532], [1.012, 5.106, 14.492]]}, "structure_after_r2SCAN": {"cell_angstrom": [10.5, 10.5, 29.0], "elements": "O O O O O Si Si O Si Si Si Si O O O O O O Si O O O Si O Si Si O Si Si O O O O O O Si O O O O Si O O O O Si Si Si O O O Si Si Si O O O O O O O Si O O O Si O O Si Si O O Hf O O O Hf Hf O O O O Hf O O Hf O O Hf O Hf O O O Hf O O O O O Hf Hf O O O O O O O Hf O O O O O O O Hf Hf Hf Hf O O O O O Hf O O Hf Hf O O Hf Hf O O Hf Hf O Hf Hf O O Sr O Sr Sr Sr O O Mg Sr Mg O Sr O O O O", "tags": "0001110111010010110000111011001110100011000101001010110000100111100011111221121121211121112222111222211222222112111211222111222222121121121112211111111111111111", "positions_angstrom": [[0.65, 7.372, 8.713], [7.923, 1.244, 8.942], [8.606, 9.774, 5.929], [0.063, 2.71, 13.75], [2.827, 9.346, 10.664], [7.77, 6.748, 10.092], [7.054, 9.508, 6.371], [6.509, 7.272, 10.944], [7.968, 2.826, 9.31], [5.352, 6.621, 11.913], [3.577, 5.791, 7.304], [2.751, 8.068, 11.694], [9.646, 9.429, 8.236], [1.666, 3.479, 5.377], [8.976, 7.83, 10.259], [0.365, 2.667, 7.475], [8.24, 3.773, 12.944], [2.272, 6.666, 10.996], [6.63, 6.561, 7.107], [2.725, 1.775, 6.998], [2.504, 6.864, 6.705], [7.392, 6.573, 8.551], [2.794, 2.668, 11.587], [1.956, 1.274, 11.344], [6.896, 0.401, 13.469], [6.426, 0.661, 8.679], [5.555, 0.62, 10.024], [9.04, 4.172, 11.62], [10.016, 9.482, 6.668], [9.395, 3.806, 5.604], [9.134, 3.116, 10.378], [8.314, 5.481, 10.921], [4.278, 7.837, 12.213], [0.58, 0.2, 6.485], [6.776, 1.404, 12.186], [1.262, 1.297, 7.488], [8.175, 3.65, 7.917], [7.003, 2.709, 5.678], [6.53, 3.058, 10.109], [4.556, 5.507, 11.002], [0.353, 3.848, 6.328], [1.536, 0.612, 8.917], [5.041, 6.431, 7.395], [4.372, 2.358, 11.609], [3.737, 4.37, 6.558], [1.612, 8.322, 14.583], [5.783, 1.675, 5.987], [3.136, 2.977, 5.993], [7.192, 9.365, 13.126], [4.432, 2.27, 5.26], [2.347, 3.322, 13.0], [7.929, 3.869, 6.33], [3.057, 5.383, 10.34], [1.683, 10.477, 10.388], [6.676, 9.743, 7.944], [6.801, 7.912, 6.202], [5.627, 1.62, 7.621], [6.175, 0.134, 5.545], [1.801, 8.443, 12.938], [0.434, 5.36, 6.945], [0.163, 8.031, 6.252], [10.197, 8.515, 9.44], [0.352, 9.522, 10.542], [6.0, 6.276, 13.332], [0.042, 7.833, 14.834], [0.928, 6.899, 7.158], [2.892, 5.455, 8.735], [7.207, 5.324, 6.22], [5.799, 1.895, 11.031], [0.846, 4.038, 13.295], [0.069, 4.628, 11.971], [1.684, 9.777, 15.289], [8.774, 2.927, 14.807], [1.587, 0.48, 21.49], [10.331, 8.585, 23.5], [3.393, 4.529, 19.424], [6.918, 8.189, 17.902], [3.334, 1.897, 21.973], [1.098, 6.394, 17.315], [10.38, 1.58, 19.843], [6.836, 0.527, 23.444], [5.081, 1.594, 17.766], [10.332, 7.145, 21.976], [5.296, 6.811, 17.552], [2.955, 3.742, 16.286], [8.453, 5.577, 19.463], [5.083, 8.26, 21.686], [0.233, 9.629, 19.189], [1.754, 0.331, 19.428], [5.762, 9.498, 16.855], [5.084, 9.733, 23.074], [8.594, 5.731, 21.49], [3.333, 0.527, 23.446], [8.58, 8.257, 21.688], [10.342, 2.547, 18.06], [3.411, 1.744, 19.868], [5.527, 0.474, 14.354], [6.83, 8.586, 23.502], [5.083, 3.011, 21.682], [6.835, 5.776, 23.445], [5.084, 4.482, 23.073], [3.389, 3.052, 18.096], [6.796, 9.618, 19.403], [10.336, 5.776, 23.45], [3.334, 5.778, 23.448], [3.334, 8.587, 23.5], [8.594, 0.48, 21.49], [1.586, 5.73, 21.49], [10.336, 0.525, 23.448], [9.537, 6.555, 16.204], [7.104, 2.822, 16.148], [8.584, 3.008, 21.688], [6.778, 4.43, 19.702], [8.72, 9.026, 17.769], [5.279, 4.123, 17.808], [1.583, 8.258, 21.689], [6.849, 6.976, 19.791], [1.6, 5.746, 19.284], [3.332, 7.148, 21.975], [6.831, 7.147, 21.976], [1.584, 9.732, 23.075], [1.183, 3.923, 18.556], [8.888, 4.904, 15.424], [1.777, 1.479, 17.743], [5.088, 0.484, 21.489], [10.335, 3.336, 23.497], [8.584, 9.731, 23.075], [6.832, 3.337, 23.499], [1.586, 3.008, 21.686], [1.586, 4.482, 23.075], [8.835, 10.37, 19.355], [3.336, 3.336, 23.499], [3.436, 9.781, 19.129], [5.102, 5.632, 19.268], [6.833, 1.898, 21.974], [10.288, 6.494, 19.848], [8.196, 6.41, 17.687], [8.587, 4.482, 23.074], [5.14, 0.335, 19.385], [6.677, 1.718, 19.88], [6.946, 2.924, 18.301], [10.335, 1.895, 21.973], [5.085, 5.733, 21.488], [3.266, 6.952, 19.681], [6.321, 5.221, 15.746], [2.806, 7.357, 15.157], [8.459, 7.396, 13.118], [9.593, 10.096, 15.856], [1.95, 1.745, 15.177], [7.893, 7.544, 15.477], [2.502, 3.871, 10.548], [2.164, 5.483, 15.824], [3.211, 8.188, 17.468], [6.059, 0.935, 16.164], [8.86, 3.879, 18.4], [5.359, 8.504, 14.584], [10.138, 2.118, 16.115], [8.506, 1.257, 17.998], [8.114, 0.982, 14.406], [1.017, 5.173, 14.371]]}, "run_times": ["melt and quench of 2 cells with the learned potential PET-MAD, 64 runs (160 atoms): 2,063 to 6,401 s each on 4 vCPUs (AMD EPYC, Intel Xeon).", "r²SCAN relaxation, 127 runs (160 atoms): 87 to 799 s each on 16 vCPUs (AMD EPYC, Intel Xeon).", "HSE06 single point, 4 runs (160 atoms): 402 to 529 s each on 16 vCPUs (AMD EPYC)."]}